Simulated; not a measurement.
{"formula": "ZnGeP2", "space_group": "I-42d", "property": "Seebeck coefficient against doping and temperature", "of": {"carriers": "holes"}, "method": {"name": "Boltzmann equation at a constant relaxation time, on r²SCAN's bands with spin–orbit coupling", "program": "The DFT code and BoltzTraP2 26.3.1", "known_error": "In our only tests with gaps over 1 eV in r²SCAN, on three oxides and TiCoSb, whose gaps reach 2.2 eV, it fell short of all 14 measured coefficients, typically by a third."}, "notes": ["BoltzTraP2 interpolated the bands from 381 k-points that symmetry leaves distinct, and misses further points near the edges by about 1 meV.", "Each mass is that of one parabolic band with as many holes and the same conductivity or Seebeck coefficient.", "The values without an axis are for grains of all orientations side by side.", "While one sign of carrier conducts, the coefficient depends on how the relaxation time changes with energy, and not on its length. The second set of values has scattering in proportion to the density of states, which in doped crystals missed measurements by more, nearly always falling short, and sometimes had the wrong sign.", "Doping only moves the Fermi level in the static crystal's bands, which is crude at 10²¹ per cm³. Phonon drag and polarons are left out, and whether the crystal can be so doped or so heated isn't calculated.", "The remaining notes are on the crystal's structure and ground state.", "The gap in r²SCAN is typically 20 to 30% too narrow, by our tests."], "caution": "The crystal's structure or ground state is in some doubt; see the notes after the results.", "structure": {"cell": {"a": 5.447, "c": 10.73}, "sites": [["Zn", "4a", 0, 0, 0], ["Ge", "4b", 0, 0, 0.5], ["P", "8d", 0.2542, 0.25, 0.125]], "relaxed_in": "r²SCAN", "starting_structure": "a measured one from the Crystallography Open Database"}, "values": {"net_doping_per_cm3": [1e+18, 1e+19, 1e+20, 1e+21], "seebeck_coefficient_microvolt_per_K": {"300 K": [469, 286, 142, 42], "600 K": [607, 410, 227, 82], "900 K": [671, 474, 282, 116]}, "seebeck_coefficient_with_scattering_by_density_of_states_microvolt_per_K": {"300 K": [322, 153, 71, 22], "600 K": [484, 293, 141, 43], "900 K": [571, 375, 198, 65]}, "seebeck_coefficient_by_axis_microvolt_per_K": {"a": {"300 K": [475, 289, 142, 42], "600 K": [608, 412, 228, 82], "900 K": [672, 475, 282, 116]}, "c": {"300 K": [457, 279, 142, 42], "600 K": [604, 408, 226, 82], "900 K": [670, 473, 281, 116]}}, "conductivity_over_relaxation_time_1e18_per_ohm_m_s": {"300 K": [0.068, 0.67, 6.4, 60], "600 K": [0.064, 0.64, 6.3, 58], "900 K": [0.061, 0.61, 6.0, 56]}, "conductivity_over_relaxation_time_by_axis_1e18_per_ohm_m_s": {"a": {"300 K": [0.065, 0.65, 6.3, 59], "600 K": [0.062, 0.62, 6.2, 57], "900 K": [0.06, 0.6, 6.0, 55]}, "c": {"300 K": [0.074, 0.71, 6.6, 61], "600 K": [0.066, 0.66, 6.5, 59], "900 K": [0.063, 0.63, 6.2, 57]}}, "undoped_seebeck_coefficient_microvolt_per_K": {"900 K": 17}, "undoped_seebeck_coefficient_with_scattering_by_density_of_states_microvolt_per_K": {"900 K": 183}, "undoped_seebeck_coefficient_by_axis_microvolt_per_K": {"a": {"900 K": 57}, "c": {"900 K": -52}}, "undoped_conductivity_over_relaxation_time_1e18_per_ohm_m_s": {"900 K": 0.0019}, "undoped_conductivity_over_relaxation_time_by_axis_1e18_per_ohm_m_s": {"a": {"900 K": 0.0018}, "c": {"900 K": 0.0021}}, "undoped_carriers_of_each_sign_per_cm3": {"900 K": 1.6e+16}, "fermi_level_below_the_valence_band_top_eV": {"300 K": [-0.06, 0.01, 0.1, 0.31], "600 K": [-0.2, -0.08, 0.06, 0.3], "900 K": [-0.37, -0.19, 0.0, 0.28]}, "conductivity_mass_in_electron_masses": {"300 K": [0.41, 0.42, 0.44, 0.47], "600 K": [0.44, 0.44, 0.45, 0.49], "900 K": [0.46, 0.46, 0.47, 0.51]}, "seebeck_mass_in_electron_masses": {"300 K": [0.82, 0.91, 1.2, 1.4], "600 K": [1.2, 1.2, 1.3, 1.4], "900 K": [1.3, 1.3, 1.4, 1.4]}, "highest_power_factor_over_relaxation_time_1e10_W_per_m_K2_s": {"300 K": 15, "600 K": 43, "900 K": 76}, "doping_at_that_power_factor_per_cm3": {"300 K": 3e+20, "600 K": 4e+20, "900 K": 7e+20}, "seebeck_coefficient_at_that_power_factor_microvolt_per_K": {"300 K": 96, "600 K": 126, "900 K": 137}, "with_a_coefficient_of_at_least_100_microvolt_per_K": {"highest_power_factor_over_relaxation_time_1e10_W_per_m_K2_s": {"300 K": 14}, "doping_at_that_power_factor_per_cm3": {"300 K": 2e+20}, "seebeck_coefficient_at_that_power_factor_microvolt_per_K": {"300 K": 101}}, "gap_of_these_bands_eV": 1.42}, "ground_state": {"method": "r²SCAN", "program": "dft", "energy_above_hull_meV_per_atom": 0, "magnetic_order": "none"}, "notes_on_the_results": {"notes": ["The bands have a gap of 1.42 eV, against a gap of 1.43 eV without spin–orbit coupling.", "Within 0.3 eV of their top, the valence bands have maxima at Γ (one valley), at Γ (one valley, 0.07 eV lower) and at Γ (one valley, 0.12 eV lower).", "The undoped values hang on the gap, and the coefficient above all on the assumption that electrons and holes have the same relaxation time. At 900 K they hold only for a perfect crystal, since a real one's defects can outnumber so few carriers. At 300 and 600 K the gap is too wide for the sums to give them.", "The highest power factor is sought among the dopings of 10¹⁷ to 10²¹ per cm³ that give the coefficient the carriers' own sign, and leave the Fermi level within 0.5 eV of the gap. At 300 K its coefficient is under 100 μV/K in size, so the carriers' own conduction of heat would leave a poor thermoelectric.", "The remaining notes are on the crystal's structure and ground state.", "Learned potentials relaxed some other structures of this formula and put them higher, and DFT didn't calculate them, so one may still be lower."]}, "run_times": {"this_property": ["r²SCAN+SOC single point with band energies, 4 runs (8 atoms, 75 k-points): from 10 s (bands at 30 k-points) to 46 s (bands at 217 k-points) on 16 vCPUs, summing to 1.9 min.", "BoltzTraP2, band interpolation and Boltzmann transport (8 atoms, 16 bands, 381 irreducible k-points): 19 s on 4 vCPUs (AMD EPYC).", "BoltzTraP2, band interpolation and search for valleys (8 atoms, 16 bands, 381 irreducible k-points): 20 s on 4 vCPUs (AMD EPYC).", "Together these used 33 vCPU-minutes."]}}